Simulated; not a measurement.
{"material": "amorphous SiO₂/largely crystalline HfO₂ with an oxide layer of 75% Na and 25% Ta", "family": "dipole layers between amorphous silica and largely crystalline hafnia", "design": {"dopant": "Na", "codopant": "Ta", "share": 25}, "added_cations_1e14_per_cm2": {"Na": 5.44, "Ta": 1.81}, "method": "Learned potentials made this structure. NEP89 quenched the two films, and PET-MAD relaxed them, and then, with every mass set to 25 u, melted the middle of the stack at 5000 K, held it at 3200 K for 4.5 ps, cooled it to 1400 K in 9 ps and then to 100 K, and relaxed it. r²SCAN at 500 eV (PAW, Γ point, dipole correction) then relaxed it for up to 12 steps, towards 0.12 eV/Å. Atoms tagged 0 stayed where the potentials put them, and those tagged 2 moved as one body. The undoped stacks' and crystalline oxides' values were calculated beforehand in the DFT code, with the same PAW files. A threshold shift is the vacuum step of a blank, which is the same stack with a layer of HfO₂, less this stack's.", "check_against_measurements": "This method missed its check: for six elements, differences between mean shifts were 0.32 V off, where 0.25 was allowed and predicting no change gives 0.44. That supports a large change's direction, and not its size. The other quantities are unchecked. No measured shift was compared for Na.", "limits": "There is no silicon channel, gate metal or fixed charge, and the layer was put at the interface by hand. The potentials have no explicit long-range electrostatics. PET-MAD's energies favour large dipoles more than r²SCAN's do, so it probably exaggerates differences between layers. The slab's free faces can set its gap. The melt's height is fixed by an assumed volume for each oxide, which the added thickness mostly repeats.", "note": "This is one small glass. Its step scatters from glass to glass by 0.6 to 1.2 V, depending on the layer, so only the mean of many is a prediction. A state's shares are as the DFT code divides it among the atoms, and another division would give other shares.", "zero_of_the_shifts": "The blank only adds HfO₂ to HfO₂, which should shift nothing, yet its vacuum step lies 0.26 ± 0.05 V from that of the stack with no layer, for an unknown cause. So the zero of these shifts is unsure by about that much, and those from the blank were mostly more negative than the measured ones.", "threshold_shift_of_all_cells_V": {"mean": -1.334, "standard_error": 0.088, "cells": 127, "mean_from_the_stack_with_no_layer": -1.066}, "r2SCAN": {"vacuum_step_hafnia_less_silica_eV": -1.527, "slab_gap_eV": 3.283, "highest_filled_state_shares": {"O": 0.93, "Si": 0.05, "Hf": 0.0, "Na": 0.02, "Ta": 0.0}, "lowest_empty_state_shares": {"O": 0.39, "Si": 0.0, "Hf": 0.6, "Na": 0.0, "Ta": 0.0}, "threshold_shift_V": 0.731, "largest_force_left_eV_per_angstrom": 0.818, "dopants": {"Na": {"effective_coordination_number": 3.47, "oxygen_bond_angstrom": 2.379, "share_of_its_oxygens_on_Si": 0.5, "share_of_its_oxygens_on_Hf": 0.39}, "Ta": {"effective_coordination_number": 4.98, "oxygen_bond_angstrom": 1.937, "share_of_its_oxygens_on_Si": 0.3, "share_of_its_oxygens_on_Hf": 0.5}}, "Si_O_Si_bridges": 45, "oxygens_on_one_Si": 6, "O_O_bonds": 0}, "structure_from_the_learned_potentials": {"cell_angstrom": [10.5, 10.5, 29.0], "elements": "O Si O O Si O O O Si O O O Si Si O O Si O O Si Si Si O O O O O O O Si Si O O Si O Si Si O Si O O O O O O O Si O O Si O Si O Si O Si O O O Si O O O Si O O Si Si O O O O O O Hf O O Hf O Hf O Hf O O Hf O O O O O O Hf O O Hf Hf O O Hf O Hf O O O O O O Hf Hf Hf O Hf O Hf Hf O Hf O O O O Hf O O O Hf Hf O O Hf O O O Hf O O Hf O O O Hf O O O O O Na Na O O Na O O O Na Na Ta O Na Ta", "tags": "1110100111100111100000000110110111001101000010001111101001101001000010112221222212112121221121211111221121111122211211221122122112221211122212211111111111111111", "positions_angstrom": [[9.892, 6.692, 11.747], [0.181, 8.073, 11.305], [5.962, 6.168, 9.349], [5.727, 4.44, 7.55], [4.135, 7.684, 11.938], [9.86, 3.636, 6.151], [4.069, 10.345, 7.889], [7.482, 8.056, 10.748], [2.079, 1.626, 11.097], [7.003, 4.003, 10.032], [5.644, 7.616, 12.503], [3.89, 1.062, 5.547], [5.192, 7.603, 6.335], [6.03, 1.223, 11.241], [0.796, 5.031, 10.268], [3.206, 5.762, 9.358], [1.632, 6.174, 9.499], [2.062, 2.992, 5.9], [9.553, 6.292, 6.309], [6.739, 4.906, 8.708], [4.602, 10.347, 6.344], [10.162, 10.208, 6.777], [0.714, 2.523, 8.087], [4.682, 3.587, 5.463], [3.867, 2.398, 7.805], [7.678, 8.958, 13.445], [2.048, 0.679, 12.48], [0.279, 1.008, 5.979], [8.995, 2.443, 9.358], [8.488, 8.643, 9.631], [3.622, 2.554, 6.186], [1.39, 7.576, 10.314], [5.135, 1.938, 12.326], [6.841, 8.712, 12.125], [6.201, 0.14, 6.512], [4.479, 6.776, 9.178], [2.394, 5.64, 13.525], [0.579, 1.377, 10.492], [4.22, 1.172, 8.831], [3.077, 1.006, 9.963], [7.399, 4.626, 5.575], [4.439, 8.884, 5.637], [8.222, 4.952, 8.022], [5.248, 6.187, 5.54], [5.608, 1.362, 9.638], [1.017, 6.368, 8.016], [5.783, 4.693, 5.958], [9.318, 7.638, 8.644], [0.939, 5.052, 12.971], [10.462, 5.141, 11.651], [3.443, 8.983, 12.556], [2.094, 9.687, 13.052], [0.816, 8.784, 12.602], [8.778, 4.847, 6.475], [6.187, 10.133, 11.613], [7.301, 9.563, 7.014], [8.658, 9.953, 6.236], [2.369, 3.076, 11.579], [3.297, 6.32, 12.304], [10.303, 7.266, 7.4], [7.545, 1.886, 11.398], [10.142, 0.188, 8.331], [4.367, 7.405, 7.705], [8.245, 3.105, 10.628], [7.586, 9.566, 8.617], [0.325, 8.695, 6.746], [10.347, 1.604, 9.098], [0.586, 2.57, 6.471], [9.236, 4.054, 11.568], [6.732, 8.081, 6.612], [9.715, 9.159, 10.588], [4.264, 7.87, 10.331], [8.754, 9.418, 21.523], [5.255, 6.695, 21.722], [1.755, 8.169, 23.108], [7.096, 5.852, 15.938], [3.496, 1.774, 23.532], [0.001, 0.333, 22.002], [5.248, 4.166, 21.525], [0.001, 5.582, 22.009], [0.022, 2.814, 19.584], [5.257, 8.169, 23.112], [3.528, 5.34, 19.89], [7.342, 0.878, 16.009], [7.002, 0.331, 22.009], [3.399, 8.068, 19.643], [7.0, 1.771, 23.537], [7.02, 10.234, 19.662], [0.005, 9.465, 23.475], [1.752, 6.695, 21.72], [6.939, 5.243, 19.752], [8.672, 3.791, 19.45], [1.751, 1.446, 21.716], [5.086, 0.046, 17.869], [8.749, 2.918, 23.113], [1.783, 9.302, 19.352], [3.5, 0.109, 19.868], [2.086, 9.652, 14.683], [6.949, 1.242, 17.968], [3.269, 4.562, 14.267], [1.749, 2.917, 23.109], [7.008, 9.465, 23.485], [1.738, 5.545, 18.045], [8.651, 2.465, 17.886], [3.504, 7.025, 23.532], [5.232, 2.518, 17.741], [8.994, 10.469, 17.832], [5.274, 3.879, 19.388], [0.081, 1.444, 18.067], [3.534, 6.578, 18.284], [0.001, 1.77, 23.533], [3.502, 5.582, 22.007], [8.754, 6.696, 21.721], [3.49, 1.451, 18.248], [1.734, 3.999, 19.404], [8.751, 1.448, 21.72], [10.281, 6.437, 18.161], [0.185, 8.079, 19.301], [3.507, 9.467, 23.483], [0.006, 7.023, 23.536], [10.353, 1.613, 16.058], [8.932, 9.27, 19.372], [5.26, 9.416, 21.527], [5.252, 1.444, 21.723], [5.013, 5.212, 17.789], [8.756, 8.169, 23.11], [7.002, 5.581, 22.01], [10.462, 5.286, 19.904], [8.795, 5.083, 17.89], [3.502, 0.332, 22.006], [6.992, 4.213, 23.486], [1.758, 9.416, 21.522], [1.862, 2.675, 17.813], [5.249, 2.919, 23.111], [8.371, 7.623, 18.368], [0.069, 0.077, 19.866], [5.131, 9.273, 19.375], [8.743, 4.168, 21.528], [7.006, 7.021, 23.537], [1.749, 4.166, 21.526], [6.937, 6.25, 17.775], [10.494, 4.213, 23.482], [3.498, 4.216, 23.483], [1.801, 0.17, 17.895], [6.914, 2.64, 19.65], [9.008, 1.088, 13.741], [8.454, 7.369, 14.728], [2.335, 2.587, 13.782], [10.094, 9.199, 15.434], [2.213, 8.072, 17.308], [6.516, 0.632, 13.807], [10.444, 6.824, 16.228], [2.035, 6.914, 14.532], [3.52, 2.807, 19.718], [5.14, 4.718, 15.405], [4.343, 3.951, 11.719], [9.125, 0.388, 15.328], [5.452, 7.693, 18.182], [8.786, 3.86, 15.909], [1.234, 8.177, 15.656]]}, "structure_after_r2SCAN": {"cell_angstrom": [10.5, 10.5, 29.0], "elements": "O Si O O Si O O O Si O O O Si Si O O Si O O Si Si Si O O O O O O O Si Si O O Si O Si Si O Si O O O O O O O Si O O Si O Si O Si O Si O O O Si O O O Si O O Si Si O O O O O O Hf O O Hf O Hf O Hf O O Hf O O O O O O Hf O O Hf Hf O O Hf O Hf O O O O O O Hf Hf Hf O Hf O Hf Hf O Hf O O O O Hf O O O Hf Hf O O Hf O O O Hf O O Hf O O O Hf O O O O O Na Na O O Na O O O Na Na Ta O Na Ta", "tags": "1110100111100111100000000110110111001101000010001111101001101001000010112221222212112121221121211111221121111122211211221122122112221211122212211111111111111111", "positions_angstrom": [[9.878, 6.691, 11.68], [0.182, 8.066, 11.247], [5.964, 6.17, 9.348], [5.727, 4.44, 7.55], [4.129, 7.628, 11.955], [9.86, 3.636, 6.151], [4.069, 10.345, 7.889], [7.447, 8.058, 10.7], [2.069, 1.603, 11.105], [6.969, 3.998, 10.018], [5.641, 7.638, 12.537], [3.89, 1.062, 5.547], [5.192, 7.603, 6.335], [6.014, 1.242, 11.344], [0.786, 5.008, 10.214], [3.217, 5.745, 9.358], [1.64, 6.155, 9.478], [2.062, 2.992, 5.9], [9.553, 6.292, 6.309], [6.739, 4.906, 8.708], [4.602, 10.347, 6.344], [10.162, 10.208, 6.777], [0.714, 2.523, 8.087], [4.682, 3.587, 5.463], [3.867, 2.398, 7.805], [7.801, 8.706, 13.362], [2.098, 0.658, 12.493], [0.279, 1.008, 5.979], [8.973, 2.413, 9.358], [8.488, 8.644, 9.607], [3.622, 2.554, 6.186], [1.409, 7.553, 10.296], [5.052, 1.928, 12.401], [6.833, 8.671, 12.073], [6.201, 0.14, 6.512], [4.479, 6.776, 9.178], [2.342, 5.601, 13.484], [0.567, 1.354, 10.498], [4.22, 1.172, 8.831], [3.054, 1.017, 9.945], [7.399, 4.626, 5.575], [4.439, 8.884, 5.637], [8.222, 4.952, 8.022], [5.248, 6.187, 5.54], [5.571, 1.325, 9.726], [1.017, 6.368, 8.016], [5.783, 4.693, 5.958], [9.318, 7.638, 8.644], [0.897, 5.01, 12.893], [10.44, 5.136, 11.584], [3.458, 8.957, 12.558], [2.077, 9.652, 13.056], [0.821, 8.823, 12.496], [8.778, 4.847, 6.475], [6.217, 10.15, 11.769], [7.301, 9.563, 7.014], [8.658, 9.953, 6.236], [2.312, 3.064, 11.584], [3.362, 6.215, 12.291], [10.303, 7.266, 7.4], [7.47, 1.972, 11.424], [10.142, 0.188, 8.331], [4.367, 7.405, 7.705], [8.215, 3.107, 10.602], [7.586, 9.566, 8.617], [0.325, 8.695, 6.746], [10.347, 1.604, 9.098], [0.586, 2.57, 6.471], [9.208, 4.063, 11.521], [6.732, 8.081, 6.612], [9.694, 9.156, 10.572], [4.274, 7.85, 10.355], [8.397, 8.335, 20.924], [4.897, 5.613, 21.123], [1.398, 7.087, 22.509], [6.847, 5.068, 15.314], [3.139, 0.691, 22.933], [-0.356, -0.75, 21.403], [4.89, 3.083, 20.927], [-0.356, 4.499, 21.41], [-0.333, 1.786, 18.951], [4.899, 7.086, 22.514], [3.192, 4.236, 19.287], [6.949, 0.279, 15.328], [6.645, -0.751, 21.41], [3.133, 6.952, 19.233], [6.643, 0.688, 22.938], [6.637, 9.19, 19.141], [-0.353, 8.382, 22.876], [1.395, 5.612, 21.121], [6.626, 4.192, 19.164], [8.336, 2.83, 18.833], [1.394, 0.363, 21.117], [4.761, -1.004, 17.243], [8.391, 1.835, 22.514], [1.467, 8.161, 18.8], [3.085, -0.951, 19.199], [2.099, 9.575, 14.669], [6.621, 0.237, 17.368], [3.042, 4.504, 14.36], [1.392, 1.834, 22.51], [6.65, 8.382, 22.886], [1.397, 4.51, 17.46], [8.26, 1.494, 17.347], [3.147, 5.942, 22.933], [4.788, 1.478, 17.09], [8.446, 9.497, 17.27], [4.903, 2.823, 18.763], [-0.373, 0.421, 17.412], [3.25, 5.544, 17.73], [-0.356, 0.688, 22.934], [3.145, 4.499, 21.408], [8.396, 5.613, 21.122], [3.128, 0.39, 17.58], [1.375, 2.931, 18.785], [8.394, 0.366, 21.121], [9.983, 5.476, 17.563], [-0.181, 7.018, 18.825], [3.149, 8.385, 22.885], [-0.352, 5.94, 22.937], [9.861, 0.812, 15.526], [8.563, 8.261, 18.797], [4.902, 8.333, 20.928], [4.895, 0.362, 21.124], [4.76, 4.175, 17.195], [8.398, 7.086, 22.511], [6.644, 4.498, 21.411], [10.097, 4.245, 19.311], [8.513, 4.102, 17.224], [3.144, -0.751, 21.407], [6.635, 3.131, 22.888], [1.401, 8.334, 20.924], [1.492, 1.546, 17.204], [4.891, 1.837, 22.513], [8.034, 6.618, 17.807], [-0.29, -0.978, 19.257], [4.773, 8.233, 18.782], [8.386, 3.085, 20.93], [6.649, 5.939, 22.939], [1.392, 3.084, 20.927], [6.628, 5.264, 17.174], [10.137, 3.131, 22.884], [3.14, 3.134, 22.885], [1.235, -1.074, 17.134], [6.513, 1.592, 19.014], [8.956, 0.735, 13.104], [8.414, 6.754, 14.48], [1.722, 2.703, 13.776], [9.963, 8.747, 14.943], [2.115, 7.146, 17.031], [5.093, 0.163, 13.888], [10.356, 6.463, 15.894], [1.96, 6.97, 14.266], [3.154, 1.718, 19.08], [5.062, 3.761, 14.715], [4.281, 3.9, 11.414], [8.634, -0.309, 14.461], [5.137, 6.665, 17.632], [8.388, 2.699, 15.225], [1.068, 8.021, 15.542]]}, "run_times": ["melt and quench of 2 cells with the learned potential PET-MAD, 64 runs (160 atoms): 1,994 to 6,026 s each on 4 vCPUs (AMD EPYC, Intel Xeon).", "r²SCAN relaxation, 127 runs (160 atoms): 106 to 1,113 s each on 16 vCPUs (AMD EPYC, Intel Xeon).", "HSE06 single point, 4 runs (160 atoms): 590 to 739 s each on 16 vCPUs (AMD EPYC, Intel Xeon)."]}